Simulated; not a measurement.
{"formula": "Ba2ScSbO6", "space_group": "Fm-3m", "property": "band gap", "method": {"name": "HSE06, without phonons or spin–orbit coupling, but for the values that name the coupling", "program": "dft", "known_error": "In our tests on crystals other than halides to which it gave 4 to 6 eV, HSE06 missed 14 measured band gaps by 0.4 eV on average, nearly always too narrow, and 28 edges of absorption by as much, either way."}, "notes": ["The change that spin–orbit coupling makes to the gap is from HSE06 made self-consistent with it."], "structure": {"cell": {"a": 8.221}, "sites": [["Ba", "8c", 0.25, 0.25, 0.25], ["Sc", "4a", 0, 0, 0], ["Sb", "4b", 0.5, 0.5, 0.5], ["O", "24e", 0.257, 0, 0]], "relaxed_in": "r²SCAN", "starting_structure": "a guess, made by putting other elements into a known structure and scaling its cell"}, "values": {"band_gap_eV": 5.35, "gap_type": "indirect", "valence_top_at": "Γ", "conduction_bottom_at": "X", "least_direct_gap_eV": 5.4, "least_direct_gap_at": "X", "band_gap_with_spin_orbit_eV": 5.35, "least_direct_gap_with_spin_orbit_eV": 5.4}, "measured": ["Measured: band gap 4.2 eV (powder, diffuse reflectance)."], "ground_state": {"method": "r²SCAN", "program": "dft", "energy_above_hull_meV_per_atom": 0, "band_gap_eV": 4.19, "band_gap_with_spin_orbit_eV": 4.19, "magnetic_order": "none"}, "notes_on_the_results": {"notes": ["The remaining notes are on the crystal's structure and ground state.", "The crystal's relaxation began in space group P2_1/c with 20 atoms in the primitive cell, and ended within 0.03 Å of the higher symmetry of space group Fm-3m."]}, "run_times": {"this_property": ["HSE06 single point (10 atoms, 4×4×4 k-mesh): 9 s on 16 vCPUs (AMD EPYC).", "HSE06 single point with band energies (10 atoms, 3×3×3 k-mesh, bands at 1 k-point): 7 s on 16 vCPUs (AMD EPYC).", "HSE06+SOC single point with band energies (10 atoms, 3×3×3 k-mesh, bands at 1 k-point): 25 s on 16 vCPUs (AMD EPYC).", "Together these used 11 vCPU-minutes."]}}